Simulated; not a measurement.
{"formula": "PbB4O7", "space_group": "Pmn2_1", "property": "relaxed structure and ground state", "method": {"name": "LAK", "program": "VASP 6.6.1", "in_general": "The crystal is relaxed with density functional theory in VASP, a plane-wave PAW code, using LAK, a meta-GGA functional, with spin. DFT starts from a learned potential's guess (PET-MAD or PET-OMat) where that lies near the starting structure, and from the starting structure too where the guess goes far. A few collinear magnetic orders are tried wherever a moment survives, and the relaxation keeps the starting symmetry unless such an order lowers it. All this is at 0 K, for perfectly ordered crystals, without zero-point energy, spin–orbit coupling, a Hubbard U or long-range dispersion forces. VASP gives the energies, forces and stresses, and our own optimiser moves the atoms and the cell, with the stress corrected for the finite cutoff.", "caveats": ["Spin–orbit coupling, which is left out, may narrow this gap. In our tests on 186 insulators with lead, pooled over methods from PBE and r²SCAN to hybrids and G₀W₀, it took 0.3 eV off the gap in the median, and up to 1.4."]}, "values": {"volume_Å3_per_atom": 8.76, "density_g_per_cm3": 5.73, "formation_energy_eV_per_atom": -2.387, "band_gap_eV": 4.96, "least_direct_gap_eV": 5.59, "magnetic_order": "none"}, "structure": {"cell": {"a": 10.927, "b": 4.493, "c": 4.28}, "sites": [["Pb", "2a", 0, 0.2007, 0], ["B", "4b", 0.1223, 0.6742, 0.493], ["B", "4b", 0.2483, 0.8226, 0.9639], ["O", "2a", 0, 0.7603, 0.3862], ["O", "4b", 0.137, 0.7321, 0.8228], ["O", "4b", 0.1456, 0.3623, 0.4207], ["O", "4b", 0.2185, 0.8737, 0.318]], "relaxed_in": "LAK", "starting_structure": "a measured one from the Crystallography Open Database", "before_relaxation": {"space_group": "Pmn2_1", "cell": {"a": 10.86, "b": 4.463, "c": 4.251}, "sites": [["Pb", "2a", 0, 0.1984, 0], ["B", "4b", 0.1224, 0.675, 0.4932], ["B", "4b", 0.2479, 0.82, 0.9652], ["O", "2a", 0, 0.765, 0.3842], ["O", "4b", 0.1361, 0.73, 0.8252], ["O", "4b", 0.1448, 0.362, 0.4182], ["O", "4b", 0.2195, 0.872, 0.3182]]}}, "measured": ["Measured at 293 K: a = 10.860 Å, b = 4.463 Å and c = 4.251 Å (Corker and Glazer, Acta Crystallographica B, 1996; COD 2101476). The relaxed volume is 2.0% larger. In the measured cell, the relaxed fractional coordinates put every atom within 0.03 Å of its measured place."], "notes_on_the_results": {"notes": ["Relaxed PbB₄O₇: space group Pmn2_1, 24 atoms in the primitive cell, 8.76 Å³ per atom, 5.73 g/cm³", "Neighbours: Pb has 14 O at 2.51 to 3.19 Å [1 more O at 3.29 Å]. B1 and B2 have 4 O at 1.42 to 1.57 Å. O1 has 2 B at 1.46 Å (132° apart) and 2 Pb at 2.58 and 3.01 Å. O2 has 2 B at 1.42 and 1.44 Å (124° apart) and 2 Pb at 2.69 and 2.92 Å. O3 has 2 B at 1.44 and 1.46 Å (132° apart) and 1 Pb at 2.51 Å. O4 has 3 B (1 at 1.54 and 2 at 1.57 Å). The shortest Pb–B distance is 3.20 Å.", "Formation energy: −2.387 eV per atom, from fcc Pb (space group Fm-3m), α-rhombohedral B (space group R-3m) and O₂ molecules.", "Magnetism: no moments survive from a start with parallel spins.", "Band gap (LAK): 4.96 eV, indirect, from the zone-boundary point k = (0, 0.5, 0) to Γ. The least direct gap is 5.59 eV, at Γ. Spin–orbit coupling, which is left out, may narrow this gap. In our tests on 186 insulators with lead, pooled over methods from PBE and r²SCAN to hybrids and G₀W₀, it took 0.3 eV off the gap in the median, and up to 1.4. Here k is in the reciprocal axes of the conventional cell."]}, "run_times": {"this_calculation": ["VASP, LAK single point, 2 runs (24 atoms): 3.8 min (24 k-points, spin-polarised, light settings) and 4.9 min (100 k-points) on 4 vCPUs (AMD EPYC).", "The learned potential PET-OMat, finite-difference Hessian to precondition DFT's relaxation (24 atoms): 12 s on 4 vCPUs (AMD EPYC).", "VASP, LAK relaxation (24 atoms, 24 k-points, 4 steps): 8.0 min on 4 vCPUs (AMD EPYC).", "VASP, LAK single point with band energies (24 atoms, 48 k-points, bands at 95 k-points): 8.0 min on 16 vCPUs (AMD EPYC).", "Together these used 3.2 vCPU-hours."]}}